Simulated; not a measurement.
{"formula": "NbRu", "space_group": "Pmma", "property": "magnetic ground state among collinear orders", "method": {"name": "r²SCAN", "program": "dft", "known_error": "On metals with no moment on V to Ni or in an f shell in our tests, it told rightly whether a magnet has a net moment or is an antiferromagnet in 4 of 7, gave moments to 7 of 18 that have no magnetic order, and made weak magnets' moments several times too large. Its competing phases and elements may have used any of our builds. Put on one zero, their energies agreed within 0.13 meV per atom in nine of ten, but about one magnetic run in fifty ended in another state."}, "notes": ["The moments are spins alone, and a site's is that within a sphere whose radius is about 0.4 of its atom's shortest bond.", "A label such as Nb2 counts that element's sites, in the structure's order."], "caution": "Some of these results are doubtful; see the notes after them.", "structure": {"cell": {"a": 13.636, "b": 3.066, "c": 4.535}, "sites": [["Nb", "2e", 0.25, 0, 0.182], ["Nb", "4i", 0.0752, 0, 0.692], ["Ru", "2f", 0.25, 0.5, 0.6769], ["Ru", "4j", 0.0943, 0.5, 0.1824]], "relaxed_in": "r²SCAN", "starting_structure": "a calculated one from the Open Quantum Materials Database"}, "values": {"magnetic_order": "antiferromagnetic", "kind_of_order_is_decided_in_this_method": true, "net_moment_μB_per_formula_unit": 0.0, "site_moments_μB": {"Nb2": [0.23, -0.23], "Ru1": [0.09, -0.09], "Ru2": [0.04, -0.04]}, "list_of_orders": [{"order": "the ground state's order (spins opposed in none of the Nb2–Nb2 pairs at 3.07 Å, all at 3.48 Å and none at 4.75 Å)", "energy_meV_per_magnetic_atom": -10.2}, {"order": "spins opposed in none of the Nb2–Nb2 pairs at 3.07 Å, all at 3.48 Å and all at 4.75 Å", "energy_meV_per_magnetic_atom": -9.6}, {"order": "spins opposed in all of the Nb2–Nb2 pairs at 3.07 Å, none at 3.48 Å and none at 4.75 Å", "energy_meV_per_magnetic_atom": -8.3}, {"order": "spins opposed in all of the Nb2–Nb2 pairs at 3.07 Å, none at 3.48 Å and all at 4.75 Å", "energy_meV_per_magnetic_atom": -7.8}, {"order": "parallel spins", "energy_meV_per_magnetic_atom": 0}]}, "ground_state": {"method": "r²SCAN", "program": "dft", "energy_above_hull_meV_per_atom": 18}, "notes_on_the_results": {"notes": ["By their coarse meshes of k-points, the list's energies can be several meV off.", "The crystal lies 18 meV per atom above another structure of this formula, one built by analogy with a form of Nb₅VRu₆, in space group Immm.", "Spins are parallel out to 3.07 Å, and opposed in all of the Nb2–Nb2 pairs at 3.46 Å and in none at 4.08 Å. The spins form (001) layers 1.7 to 2.8 Å apart, two up and two down. DFT often gives a metal weak moments that the real one lacks, so this one's may not be real.", "This is the lowest state found from 18 collinear starts. The list's distances and energies, per magnetic atom, are from rougher runs with fewer k-points, on the structure relaxed from parallel spins. With the two compared states relaxed and with the full k-points, this state lies 11.6 meV per magnetic atom below parallel spins. The list leaves out further states, from +0.4 up. The atoms that count as magnetic here are 2/3 of the Nb."]}}